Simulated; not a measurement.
{"formula": "Pt2AuIn2", "space_group": "Immm", "property": "optical response and colour of a metal", "method": {"name": "r²SCAN", "program": "dft", "known_error": "In our tests on 21 metals, its reflectance near 633 nm missed the measured one by 4 percentage points in the median, but by 19 to 28 in copper, TiN and AuAl₂, and in an earlier test by 38 in VN."}, "notes": ["The spectrum is that of independent particles, without local fields or spin–orbit coupling. The free electrons' damping isn't calculated, but taken as 0.1 eV. The transitions between bands are smeared by 0.1 eV, and their lifetimes, which would smooth peaks and dips, are left out.", "A reflectance is a flat surface's at normal incidence, and the colour is that of its mirror reflection in daylight. They and ε are means over polarisations. The film is free-standing and has that mean ε, and the sunlight is AM1.5G. The sphere is far smaller than the wavelength, and a value for a range is a mean over photon energy. The dip is the lowest clear local minimum from 390 to 750 nm, and its place is only rough.", "r²SCAN puts the filled d bands of Au too high, so any transitions from them begin too low, in a true metal by some tenths of an eV.", "The lowest plasmon is taken as the first energy at which ε₁ rises through zero with an ε₂ under 2, or under 5 if that zero is sharp. The strongest peak of energy loss can lie far higher. Over 8 eV ε₁ often grazes zero, so the plasmon can be many eV wide, and another zero could have counted. Its energy hasn't been tested against measurement."], "values": {"unscreened_plasma_energy_of_free_electrons_eV": 6.3, "least_unscreened_plasma_energy_over_polarisations_eV": 6.18, "polarisation_of_plasmon_and_onset": "none, as they are those of the mean ε", "lowest_plasmon_eV": 11.22, "interband_onset_eV": null, "reflectance_percent": {"450 nm": 53, "550 nm": 48, "633 nm": 53, "650 nm": 55}, "permittivity_at_633_nm": {"ε1": -1.4, "ε2": 10}, "dip_in_reflectance": {"wavelength_nm": 580, "reflectance_percent": 46}, "interband_ε2": {"0.5 eV": 47, "0.75 eV": 61, "1 eV": 36, "1.25 eV": 15, "1.5 eV": 9.6, "2 eV": 10, "3 eV": 11, "5 eV": 7.7}, "plasmonic_quality_−ε1/ε2_at_633_nm": 0.14, "colour_CIELAB": {"L*": 75, "a*": 1, "b*": -4, "C*": 4}, "sunlight_absorbed_by_an_opaque_piece_percent": 34, "daylight_through_a_10_nm_film_percent": 31, "width_of_hyperbolic_range_eV": 0.0, "absorption_of_a_small_sphere_in_water_um2_per_um3": {"400 to 700 nm": 19, "700 to 1350 nm": 5.7}, "mean_interband_ε2_from_800_to_2500_nm": 34}, "structure": {"cell": {"a": 3.942, "b": 6.533, "c": 7.289}, "sites": [["Pt", "4g", 0, 0.292, 0], ["Au", "2b", 0, 0.5, 0.5], ["In", "4i", 0, 0, 0.2889]], "relaxed_in": "r²SCAN", "starting_structure": "a calculated one from the Alexandria database"}, "ground_state": {"method": "r²SCAN", "program": "dft", "energy_above_hull_meV_per_atom": 104, "magnetic_order": "none"}, "notes_on_the_results": {"notes": ["The free electrons' plasma energy is 6.30 eV (6.4 along a, 6.2 along b and 6.4 along c). The mean ε₁ first rises through zero at 2.03 eV, but with an ε₂ of 11 that is too damped to count as a plasmon. The lowest zero that is sharp, or has little loss, is the plasmon at 11.22 eV.", "Up to 8 eV, the mean ε₂ of the transitions between bands has local peaks of 62 at 0.8 eV and 17 at 2.4 eV. It is already over 1 at 0.3 eV, the lowest energy that is looked at, so no onset is given. A clear window, in which it stays under 1 just above the plasmon, is looked for only where the plasmon lies under 5 eV.", "At 633 nm, by axis, ε is −6.4 + 11i along a, 7.7 + 13i along b and −5.5 + 7.1i along c. Depending on the polarisation, it reflects 59% along a, 41% along b and 58% along c, a contrast of 18 points.", "Between 0.5 and 5 eV, a small sphere of it in water absorbs with its most prominent peak at 2.00 eV, where its cross-section for each volume is 19 μm² per μm³ and ε is −4.0 + 7.3i for the polarisation that absorbs most. By 5 eV that cross-section has risen further, to 62. The sphere's plasmon needs ε₁ near −3.5 and a small ε₂.", "From 3.53 eV to 4.51 eV, ε₁ is negative for one polarisation and positive for another, and that is the widest of several such stretches. But to count as hyperbolic it has to be larger in size than ε₂ in both, and no such range is 0.05 eV wide. Within that stretch it comes nearest at 3.88 eV, where ε is −1.3 + 8.5i along a, 1.1 + 10i along b and −1.6 + 7.7i along c."]}, "run_times": {"this_property": ["r²SCAN single point with independent-particle optics (5 atoms, 720 k-points, 180-point k-mesh for the optics, 80 bands, k·p interpolation between the k-points): 38 s on 4 vCPUs (Intel Xeon)."]}}